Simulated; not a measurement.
{"formula": "MgCoSi2O6", "space_group": "C2/c", "property": "relaxed structure and formation energy", "method": {"name": "r²SCAN+U (U = 2.3 eV on Co)", "program": "dft", "known_error": "On oxides and halides with a U in our tests, it missed measured formation enthalpies by 0.03 eV per atom and volumes by 1% on average. Its competing phases and elements may have used any of our builds. Put on one zero, their energies agreed within 0.13 meV per atom in nine of ten, but about one magnetic run in fifty ended in another state."}, "notes": ["DFT took every step of the relaxation. No distortion of lower symmetry was looked for, except any that an order of spins or orbitals brings, so the crystal may be unstable against one.", "The hull is built from a list of measured and predicted phases of these elements, in the same method. Most of those were relaxed by a learned potential and then loosely by DFT, which in a few left the potential's cell as it was.", "The energies of the metals with a U, and of O₂, F₂ and Cl₂, each have a shift that is fitted to measured formation enthalpies.", "A label such as O1 counts that element's sites, in the structure's order.", "The formation energy is relative to hcp Mg, Co's fitted energy, diamond Si and O₂'s fitted energy.", "Its gap is called direct or indirect in the zone of the magnetic cell, which is twice as large as the crystal's primitive cell and folds its bands.", "In our tests on oxides, the gap in r²SCAN with a U missed measured ones by 0.5 eV on average, and was about as often too wide as too narrow.", "r²SCAN+U can choose the wrong magnetic order, or give one to a crystal that really has none."], "caution": "Some of these results are doubtful; see the notes after them.", "values": {"formation_energy_eV_per_atom": -2.757, "energy_above_hull_meV_per_atom": 20, "band_gap_eV": 3.54, "gap_is_direct": true, "least_direct_gap_eV": 3.54, "density_g_per_cm3": 3.82, "volume_Å3_per_atom": 10.23, "magnetic_order": "antiferromagnetic", "kind_of_order_is_decided_in_this_method": true, "net_moment_μB_per_formula_unit": 0.0, "dimensions_of_bonding": 3, "is_polar": false, "nearest_neighbours_Å": {"Si–O": 1.59, "Mg–O": 2.0, "Co–O": 2.07}, "neighbours": {"Mg": "6 O (2 at 2.00, 2 at 2.08 and 2 at 2.34 Å) [MgO₆ octahedron, uneven bonds, angles 83 to 98°]", "Co": "6 O (4 at 2.07 and 2 at 2.18 Å) [CoO₆ octahedron, angles 78 to 99°]", "Si": "4 O (1 at 1.59, 1 at 1.62 and 2 at 1.68 Å) [SiO₄ tetrahedron, angles 106 to 117°]", "O1": "1 Si at 1.62 Å, 2 Co at 2.07 and 2.18 Å and 1 Mg at 2.08 Å", "O2": "1 Si at 1.59 Å, 1 Mg at 2.00 Å and 1 Co at 2.07 Å", "O3": "2 Si at 1.68 Å (124° apart) and 1 Mg at 2.34 Å"}, "shortest_distances_of_other_pairs_Å": {"Mg–Co": 2.93, "Si–Si": 2.96, "Co–Co": 3.02, "Mg–Si": 3.19, "Co–Si": 3.26}, "lowest_mixture_of_other_formulas": [{"formula": "MgSiO3", "space_group": "P2_1/c", "share_of_atoms": 0.5, "formation_energy_eV_per_atom": -3.158, "structure_is_from": "the Materials Project"}, {"formula": "Co2SiO4", "space_group": "Pnma", "share_of_atoms": 0.35, "formation_energy_eV_per_atom": -2.073}, {"formula": "SiO2", "space_group": "P3_221", "share_of_atoms": 0.15, "formation_energy_eV_per_atom": -3.12, "structure_is_from": "the Materials Project"}], "energy_above_that_mixture_meV_per_atom": 15}, "structure": {"cell": {"a": 9.428, "b": 8.888, "c": 4.994, "beta": 102.04}, "sites": [["Mg", "4e", 0, 0.2693, 0.25], ["Co", "4e", 0, 0.9043, 0.25], ["Si", "8f", 0.2005, 0.4102, 0.7859], ["O", "8f", 0.1238, 0.0942, 0.1455], ["O", "8f", 0.1199, 0.2685, 0.6301], ["O", "8f", 0.1475, 0.4416, 1.0809]], "relaxed_in": "r²SCAN+U (U = 2.3 eV on Co)", "before_relaxation": {"source": "a calculated one from the Materials Project", "space_group": "C2/c", "cell": {"a": 9.811, "b": 9.116, "c": 5.299, "beta": 108.66}, "sites": [["Mg", "4e", 0, 0.2447, 0.25], ["Co", "4e", 0, 0.8991, 0.25], ["Si", "8f", 0.2017, 0.4119, 0.7464], ["O", "8f", 0.1214, 0.0909, 0.1505], ["O", "8f", 0.1217, 0.2596, 0.6295], ["O", "8f", 0.1484, 0.4673, 0.9979]]}}, "notes_on_the_results": {"notes": ["The crystal's relaxation moved far from the starting structure.", "Through its 6 O, Mg shares edges with 3 Co, and corners with 8 Si. Through its 6 O, Co shares edges with 3 Mg and 2 Co, and corners with 6 Si. Through its 4 O, Si shares corners with 4 Mg, 3 Co and 2 Si (Si–O–Si 124°).", "Started from a learned potential's guess instead, DFT relaxes the crystal into another form, which isn't clearly lower.", "The crystal lies 20 meV per atom above another structure of this formula, one from the Materials Project in space group Pbca. That structure has a formation energy of −2.777 eV per atom and 10.5 Å³ per atom, and is listed with 80 atoms in its primitive cell. On its own mesh of k-points, that structure's gap is 3.8 eV in r²SCAN+U (a full calculation may find another magnetic order, and a gap that differs by about 1 eV).", "Occupations of the d shells' natural orbitals, out of 1 for each spin, with U = 2.3 eV on Co: Co, majority 1.00 × 4, 0.99 and minority 1.00, 0.99, 0.11 × 2, 0.03.", "The electrons with a U may settle in several states, and this is the lowest that a search found in this cell."]}, "run_times": {"relaxation_and_ground_state": ["The learned potential PET-OMat, first guess at the structure, which DFT may not use (20 atoms): 17 s on 4 vCPUs (Intel Xeon).", "r²SCAN+U single point, 17 runs (20 atoms): from 9 s (45 k-points, light settings) to 28 s (48 k-points, spin-polarised, light settings) on 4 vCPUs (AMD EPYC), summing to 5.3 min.", "r²SCAN+U single point, 34 runs (spin-polarised): from 8 s (20 atoms, 64 k-points, light settings) to 35 s (40 atoms, 112 k-points) on 16 vCPUs (AMD EPYC), summing to 8.8 min.", "r²SCAN+U search for the lowest filling of the orbitals, 4 runs (spin-polarised, light settings): from 21 s (40 atoms, 6 k-points) to 62 s (20 atoms, 12 k-points) on 4 vCPUs (AMD EPYC), summing to 2.8 min.", "r²SCAN+U relaxation, 6 runs (spin-polarised): from 10 s (20 atoms, 48 k-points, 2 steps) to 37 s (40 atoms, 24 k-points, 13 steps) on 16 vCPUs (AMD EPYC), summing to 1.9 min.", "r²SCAN+U single point with band energies, 2 runs (40 atoms, 96 k-points, spin-polarised): 26 s (bands at 13 k-points) and 48 s (bands at 66 k-points) on 16 vCPUs (AMD EPYC).", "Together these used 3.7 vCPU-hours."]}}